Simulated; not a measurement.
{"property": "core-level binding energies and their shifts (XPS)", "surface": "amorphous InGaZnO₄ with 6.9 OH per nm²", "species": "CO2 (carbon dioxide), after a reaction on the surface. It has become CHO3 (with OH from the slab, bonded to the surface's In and Zn). Within the slab 1 In–O and 2 Zn–O bonds opened and 1 Ga–O bond formed.", "structure_from": "r²SCAN+rVV10 in our DFT code relaxed it, after a search with a learned potential. That search was for the whole adsorbate and met this product on the way, so other products may lie lower, and the barrier to it wasn't calculated. In that functional it lies at -1.06 eV from the clean slab and the free adsorbate.", "series": ["Core levels of the products of the adsorption of oxidants on amorphous InGaZnO₄ with 6.9 OH per nm², changing the oxidant", "Core levels of the products of the adsorption of CO2 on hydroxylated amorphous oxides, changing the oxide"], "slab": "The slab was cut from a glass that the learned potential PET-MAD-S 1.6 quenched from the melt, and that r²SCAN+rVV10 relaxed to zero stress. Its lower part is held, and carries three split water molecules. That potential placed the water, and annealed the slab, and r²SCAN+rVV10 then chose among several forms. Here its cell has 57 O, 12 Zn, 12 In, 12 Ga, 14 H and C in all, on 1.16 nm², which makes 0.86 of the added species per nm². This is one patch of 1.2 nm² of one glass, whose sites differ from each other and from other patches'. The clean face is metastable, as a rearranged form of a slab of 105 atoms lies about 0.4 eV lower in r²SCAN+rVV10.", "definition": "A binding energy is the energy that takes one electron out of that atom's core shell, with the other electrons relaxed and the nuclei held, as in the main line of an X-ray photoelectron spectrum (XPS). It counts from the clean face's vacuum level, with the substrate's own lines held where they are on the clean face, as spectra are aligned in practice. A measured spectrum counts from the sample's Fermi level, and so lies several eV lower, so it's the distances between the lines here, the substrate's included, that compare with one. A shift is this line less the other, so that a positive one is a higher binding energy. Its initial-state part is the change in the depth of the shell's Kohn–Sham level without a hole, and its final-state part is the rest, which is negative where the hole is better screened. Satellites, multiplets and vibrations are left out.", "method": "Plane-wave PAW DFT in VASP 6.6.1, in r²SCAN, HSE06 and PBEsol, all on that one structure, with a cutoff of 450 eV, real-space projectors, Gaussian smearing of 0.05 eV, the Γ point, and the Coulomb kernel cut off across the vacuum. The PAW files are O, Zn, In_d, Ga_d, H and C. Each energy is the difference of two self-consistent total energies, with and without the hole (ΔSCF). The hole is spherical and has no spin, and the rest of the core is frozen. The runs have no spin. The electron leaves the slab. Our own classical correction turns the thin slab, with a hole in every cell, into a thick solid with one hole. It treats the hole as a charge in a layered dielectric (after Komsa and Pasquarello, Phys. Rev. Lett. 110, 095505, 2013), whose permittivity is the slab's own answer to a field in r²SCAN. With a hole the bands' fillings are held, with few or no empty bands, so VASP's warnings of too few bands and of their order are expected. The energy is minimised until a step gains under 3 meV, or for at most 16 steps (twice, if those still gain over 30), in PBEsol from the ground state's orbitals, and then in each other functional from the last one's. That aims at the state which grows out of the ground state, though where the hole pulls an empty level down, electrons can drift into it. Charges are Bader's, from critic2, and count the hole's own. They're only a rough guide to a shift, since a hole makes its atom's basin swell, and the border between two atoms of one element moves easily. So a species' gain of Bader electrons overstates what the hole draws from the slab, most of all where its atom is bonded to the surface. A bond here is a distance within about 0.4 Å of the sum of two covalent radii.", "scale": "The calculation gives only differences, so each functional is made to match one measured line of each element, which no shift depends on: O 1s at 539.9 eV in H2O gas (as given by Ozaki et al., 2016); C 1s at 290.84 eV in CH4 gas (as given by Wang and Chong, 2025); In 3d5/2 at 443.9 eV from the Fermi level in indium (as given by the X-Ray Data Booklet), with HSE06 made to match r²SCAN on InMe3 gas instead; Zn 2p3/2 at 1021.8 eV from the Fermi level in zinc (as given by the X-Ray Data Booklet), with HSE06 made to match r²SCAN on ZnMe2 gas instead; Ga 2p3/2 at 1116.4 eV from the Fermi level in gallium (as given by the X-Ray Data Booklet), with HSE06 made to match r²SCAN on GaMe3 gas instead. ", "known_errors": "Our lab check was on OH, water and small molecules on oxides, half of them on TiO₂. r²SCAN missed 14 measured shifts between two lines of one element in one sample by 0.30 eV on average, or 11% of their mean size (HSE06 by 0.31 eV and PBEsol by 0.29 eV), and by 1.1 at most, and had the right sign in 14 of the 14 of 0.2 eV or more. It missed 4 distances between lines of unlike elements by 0.34 eV on average, or 0.16% (HSE06 by 0.26 eV and PBEsol by 0.53 eV), and by 0.5 at most. That met our own marks. It had no case like this one, with such a species on this sort of substrate, so these values' errors may be larger. The scale of In, Zn and Ga is set in a metallic crystal, and carries over to other materials less well. On such scales r²SCAN's binding energies of gases were off from measurements by -0.1 to +0.1 eV for Sn, -1.2 to -0.3 eV for Ti, -1.1 to -0.3 eV for Cr, +0.3 to +0.4 eV for Fe and +0.2 to +0.9 eV for Co (at most 0.3%), and no other element was tested. A distance between such a line and another element's has that error too, and shifts between like compounds should be surer. On the molecules by which we chose the PAW files, r²SCAN's shifts differed on average from those of all-electron PySCF, whose whole core relaxes, by 0.03 eV for O (2%; 8 molecules; 0.05 eV in the final-state part alone), 0.05 eV for C (1%; 10 molecules; 0.03 eV in the final-state part alone), 0.04 eV for In (2%; 3 molecules; 0.08 eV in the final-state part alone), 0.14 eV for Zn (6%; 3 molecules; 0.29 eV in the final-state part alone) and 0.04 eV for Ga (2%; 4 molecules; 0.29 eV in the final-state part alone). In tests on a few insulators and semiconductors, a line moved by 0.03 eV on average and 0.16 at most with the holes twice as far apart, at the same coverage (21 holes, in PBEsol); by 0.03 eV on average and 0.10 at most with a thicker slab (9 holes, in PBEsol); by 0.01 eV on average and 0.08 at most with a finer k-mesh (15 holes, in PBEsol); by 0.03 eV on average and 0.13 at most with a cutoff of 600 eV and exact projectors (9 holes, in r²SCAN). Between our thin slabs of one compound, the distance of the substrate's own lines from each other varies by up to about 0.4 eV (0.7 in SrTiO₃). No shift of a surface species from a free molecule was checked against measurements, and such a one also has the error of the face's vacuum level. The lines are for this coverage, and include the field of the species in the other cells. In three PBEsol tests outside metals, a quarter of the coverage moved a line by 0.14 to 0.37 eV, or 14 to 27% of the species' change to the vacuum level. A line also depends on its structure: bonds 0.02 Å shorter moved one molecule's Hf 4f by 0.22 eV.", "not_calculated": "The lines of 1 further sort of atom in or beside the species.", "substrate": {"about": "Its own lines are of a hole on one atom near the clean slab's middle, which is only 5 Å under its outermost atoms, moved by their initial-state shifts to the mean of that element's atoms there.", "binding_energy_eV": {"In 3d5/2": {"r²SCAN": 448.97, "HSE06": 449.05, "PBEsol": 448.82}, "Ga 2p3/2": {"r²SCAN": 1121.72, "HSE06": 1121.84, "PBEsol": 1121.49}, "Zn 2p3/2": {"r²SCAN": 1025.85, "HSE06": 1025.97, "PBEsol": 1025.75}, "O 1s": {"r²SCAN": 534.55, "HSE06": 534.54, "PBEsol": 534.64}}, "standard_deviation_of_those_atoms'_levels_in_r²SCAN_eV": {"In": 0.35, "Ga": 0.36, "Zn": 0.21, "O": 0.43}, "electronic_permittivity_in_the_slab's_middle_in_r²SCAN": 4.0, "change_of_the_vacuum_level_from_the_clean_face's_in_r²SCAN_eV": 0.29}, "lines": [{"line": "O 1s", "atom": "O1", "which_is": "O in CO2, bonded to C, and to 2 Zn of the surface", "atoms_like_it_with_itself": 1, "bond_lengths_ang": {"C": [1.28], "surface Zn": [2.17, 2.21]}, "height_over_the_clean_face's_outermost_heavy_atom_ang": -0.4, "binding_energy_eV": {"r²SCAN": 537.08, "HSE06": 537.12, "PBEsol": 537.04}, "shifts": [{"from": "the substrate's own line", "eV": {"r²SCAN": 2.53, "HSE06": 2.58, "PBEsol": 2.4}, "initial-state_part_in_r²SCAN_eV": 1.25, "final-state_part_in_r²SCAN_eV": 1.28}, {"from": "free CO2's O bonded to C", "eV": {"r²SCAN": -4.36, "HSE06": -4.3, "PBEsol": -4.38}, "initial-state_part_in_r²SCAN_eV": -1.75, "final-state_part_in_r²SCAN_eV": -2.61}], "in_r²SCAN": {"bader_charge_without_and_with_the_hole_e": [-1.27, -0.74], "species'_gain_of_bader_electrons_with_the_hole": 0.37, "correction_for_the_hole's_images_already_included_eV": 2.79}}, {"line": "C 1s", "atom": "C2", "which_is": "C in CO2, bonded to 2 O, and to O of the surface", "atoms_like_it_with_itself": 1, "bond_lengths_ang": {"O": [1.27, 1.28], "surface O": [1.31]}, "height_over_the_clean_face's_outermost_heavy_atom_ang": 0.3, "doubt": "Its energy was slow to settle, probably as electrons drifted into a level that the hole pulls down. So every functional's value may include some or all of that transfer, and a measured line may be split, or lie higher. ", "binding_energy_eV": {"r²SCAN": 294.87, "HSE06": 295.28, "PBEsol": 294.56}, "shifts": [{"from": "free CO2's C bonded to 2 O", "eV": {"r²SCAN": -2.76, "HSE06": -2.64, "PBEsol": -2.82}, "initial-state_part_in_r²SCAN_eV": 0.07, "final-state_part_in_r²SCAN_eV": -2.83}], "in_r²SCAN": {"bader_charge_without_and_with_the_hole_e": [2.31, 0.99], "species'_gain_of_bader_electrons_with_the_hole": 0.94, "correction_for_the_hole's_images_already_included_eV": 2.79}}, {"line": "O 1s", "atom": "O3", "which_is": "O in CO2, bonded to C, and to In of the surface", "atoms_like_it_with_itself": 1, "bond_lengths_ang": {"C": [1.27], "surface In": [2.14]}, "height_over_the_clean_face's_outermost_heavy_atom_ang": 0.3, "binding_energy_eV": {"r²SCAN": 537.01, "HSE06": 537.07, "PBEsol": 536.95}, "shifts": [{"from": "the substrate's own line", "eV": {"r²SCAN": 2.47, "HSE06": 2.53, "PBEsol": 2.3}, "initial-state_part_in_r²SCAN_eV": 0.97, "final-state_part_in_r²SCAN_eV": 1.5}, {"from": "free CO2's O bonded to C", "eV": {"r²SCAN": -4.43, "HSE06": -4.36, "PBEsol": -4.48}, "initial-state_part_in_r²SCAN_eV": -2.03, "final-state_part_in_r²SCAN_eV": -2.4}], "in_r²SCAN": {"bader_charge_without_and_with_the_hole_e": [-1.26, -0.71], "species'_gain_of_bader_electrons_with_the_hole": 0.36, "correction_for_the_hole's_images_already_included_eV": 2.84}}, {"line": "In 3d5/2", "atom": "In4", "which_is": "surface In bonded to 4 O, and to O of the species", "atoms_like_it_with_itself": 1, "bond_lengths_ang": {"O": [2.02, 2.11, 2.16, 2.17], "species O": [2.14]}, "height_over_the_clean_face's_outermost_heavy_atom_ang": -1.4, "binding_energy_eV": {"r²SCAN": 449.82, "HSE06": 449.94, "PBEsol": 449.65}, "shifts": [{"from": "the substrate's own line", "eV": {"r²SCAN": 0.84, "HSE06": 0.89, "PBEsol": 0.83}, "initial-state_part_in_r²SCAN_eV": 0.53, "final-state_part_in_r²SCAN_eV": 0.31}], "in_r²SCAN": {"bader_charge_without_and_with_the_hole_e": [1.96, 2.41], "correction_for_the_hole's_images_already_included_eV": 2.61}}, {"line": "Zn 2p3/2", "atom": "Zn5", "which_is": "surface Zn bonded to 3 O, and to O of the species", "atoms_like_it_with_itself": 1, "bond_lengths_ang": {"O": [1.85, 1.97, 1.99], "species O": [2.17]}, "height_over_the_clean_face's_outermost_heavy_atom_ang": -1.0, "binding_energy_eV": {"r²SCAN": 1026.76, "HSE06": 1026.92, "PBEsol": 1026.61}, "shifts": [{"from": "the substrate's own line", "eV": {"r²SCAN": 0.91, "HSE06": 0.95, "PBEsol": 0.86}, "initial-state_part_in_r²SCAN_eV": 0.49, "final-state_part_in_r²SCAN_eV": 0.42}], "in_r²SCAN": {"bader_charge_without_and_with_the_hole_e": [1.32, 1.92], "correction_for_the_hole's_images_already_included_eV": 2.68}}, {"line": "O 1s", "atom": "O6", "which_is": "surface O bonded to H, and to C of the species", "atoms_like_it_with_itself": 1, "bond_lengths_ang": {"H": [1.01], "species C": [1.31]}, "hydrogen_bonds": ["donated to O, 1.59 Å from the H"], "height_over_the_clean_face's_outermost_heavy_atom_ang": 1.2, "binding_energy_eV": {"r²SCAN": 538.15, "HSE06": 538.23, "PBEsol": 538.03}, "shifts": [{"from": "the substrate's own line", "eV": {"r²SCAN": 3.6, "HSE06": 3.7, "PBEsol": 3.38}, "initial-state_part_in_r²SCAN_eV": 1.69, "final-state_part_in_r²SCAN_eV": 1.91}], "in_r²SCAN": {"bader_charge_without_and_with_the_hole_e": [-1.25, -0.73], "correction_for_the_hole's_images_already_included_eV": 2.94}}, {"line": "Zn 2p3/2", "atom": "Zn7", "which_is": "surface Zn bonded to 4 O, and to O of the species", "atoms_like_it_with_itself": 1, "bond_lengths_ang": {"O": [1.9, 2.01, 2.03, 2.07], "species O": [2.21]}, "height_over_the_clean_face's_outermost_heavy_atom_ang": -2.5, "binding_energy_eV": {"r²SCAN": 1026.0, "HSE06": 1026.14, "PBEsol": 1025.89}, "shifts": [{"from": "the substrate's own line", "eV": {"r²SCAN": 0.16, "HSE06": 0.17, "PBEsol": 0.15}, "initial-state_part_in_r²SCAN_eV": -0.17, "final-state_part_in_r²SCAN_eV": 0.33}], "in_r²SCAN": {"bader_charge_without_and_with_the_hole_e": [1.34, 1.94], "correction_for_the_hole's_images_already_included_eV": 2.53}}], "agreement_of_the_functionals": {"shifts_whose_sign_they_agree_on": 9, "shifts_whose_sign_they_disagree_on": 0, "their_mean_span": "0.14 eV, or 6% of the shifts' mean size"}, "clean_face's_top_atoms'_binding_energies_in_r²SCAN_eV": ["O bonded to H, Ga and In, 2.7 Å deep: 535.99", "O bonded to H, Ga and In, 0.3 Å deep: 537.20", "Zn bonded to 4 O, 1.8 Å deep: 1026.25", "In bonded to 5 O, 1.4 Å deep: 449.67", "O bonded to H and Ga, 0.0 Å deep: 536.09", "O bonded to H and Ga, 0.4 Å deep: 536.46", "O bonded to H and 2 Zn, 1.8 Å deep: 536.45", "O bonded to H, In and Zn, 0.5 Å deep: 535.83"], "structure": {"about": "In Å, with z along the outward normal. The atoms with lines are numbered, and the rest of the species and the slab's nearest atoms follow.", "cell_ang": [[10.829, 0.0, 0.0], [0.318, 10.751, 0.0], [0.0, 0.0, 23.0]], "atoms": ["O1 0.00 0.00 0.00", "C2 -0.12 1.06 0.70", "O3 0.69 2.03 0.65", "In4 0.84 3.35 -1.03", "Zn5 -1.42 -1.54 -0.59", "O6 -1.12 1.17 1.55", "Zn7 0.65 0.01 -2.11", "H -1.82 0.50 1.27", "O -1.74 -3.35 -0.36", "O 0.74 1.89 -2.43", "O -1.29 -0.57 -2.31", "O -2.72 -0.27 0.21", "O 1.70 -1.58 -1.51", "O 1.80 -0.03 -3.83", "O 0.19 5.07 0.00", "O 2.93 3.86 -0.86", "O 0.16 4.65 -2.63", "H 2.05 -1.52 -0.61", "H -3.63 -0.57 0.41", "H 3.12 4.57 -0.24", "H -0.29 5.05 0.83", "Zn -2.57 0.85 -1.45", "H 1.00 7.87 -1.99", "Zn 2.90 -1.58 -3.06", "O -2.00 2.63 -1.68", "O -3.83 -2.40 -2.18", "Ga -3.52 -3.69 -0.89", "Ga -0.64 6.01 -1.47", "O 0.46 7.19 -2.44", "Ga 2.09 1.76 -4.32", "In -0.90 2.69 -3.61"]}, "run_times": ["the ground state of a slab in VASP, in PBEsol and then r²SCAN and then HSE06, with its answer to a field (108 atoms): 1,856 s on 16 vCPUs (AMD EPYC).", "a core hole of a slab in VASP, in PBEsol and then r²SCAN and then HSE06, 7 runs (108 atoms): 847 to 1,761 s each on 16 vCPUs (AMD EPYC, Intel Xeon)."]}